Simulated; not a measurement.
{"property": "XPS core-level shifts at a defect", "host": "zinc-blende GaAs", "formula": "GaAs", "space_group": "F-43m", "defect": "Be on a site of Ga", "symbol": "Be_Ga(-1)", "charge": -1, "series": ["Core-level shifts of the host's atoms around a guest on a site of Ga in zinc-blende GaAs"], "method": "Every value is calculated by DFT, and not measured, in the plane-wave PAW program VASP 6.6.1. The cell has 216 sites, on a lattice from r²SCAN in our DFT code, with one mean-value k-point, a cutoff of 410 eV, a finer grid for the density than usual and the PAW files As_GW, Be_GW and Ga_GW. The Ga that gets a hole has Ga_d_GW instead, whose d shell is in the valence, both with the hole and without, but not in the relaxation or the table of atoms. The start is the lowest state of this charge in an earlier search of many sites, shapes and spins, in r²SCAN and HSE06. Its relaxation is in the meta-GGA r²SCAN, as a closed shell. That state's bonds, charges and core levels are used to choose at most three atoms, within 5.5 Å of the defect. On that structure, r²SCAN, the screened hybrid HSE06 and the GGA PBEsol give each one's binding energy as the difference of two total energies (ΔSCF), without and with a whole core hole. Its electron leaves the cell, the valence electrons relax, and the atoms and the other core electrons are held. The hole has no spin, and there is no spin–orbit coupling. Such an energy holds a constant of the PAW file, so only its shift is given, from a reference in the same supercell. Our own code aligns each cell with the perfect one by its far atoms' core levels, and takes out the potential of a charged defect's images, as Kumagai and Oba's point charges (Phys. Rev. B 89, 195205) in the crystal's calculated static permittivity. Bader charges are from critic2, with the smooth valence density summed in the whole density's basins, so they can differ from all-electron ones. The warm-ups start from neutral atoms' density, which in a charged cell draws a harmless warning from VASP's mixer (BRMIX).", "definitions": "A positive shift is to a higher binding energy. It's that between two peaks of one sample, with one Fermi level, in the limit of few defects. A defect that moves the Fermi level also moves all the peaks together, which isn't counted. A charged defect's own potential is counted, with no screening by free carriers or by a nearby defect of the other sign. The initial-state part is from the Kohn–Sham core level in the ground state, and the screening part is the rest, which is negative where the electrons screen the hole better than at the reference. The final state is the one that an SCF with a closed shell reached, and there are no satellites, widths or intensities. Few atoms lie beside a dilute defect, so a shift doesn't show that its peak could be seen. A small v is a vacancy.", "lab_check": "This method missed its lab check, whose mark was a mean miss of 25%. On 36 shifts of a host's atom with one or two known bonds changed, r²SCAN's mean miss was 0.63 eV, or 56% of the measured shifts' mean size (59% in HSE06 and 52% in PBEsol). Of the 34 that were measured at 0.3 eV or more, it gave 33 the right sign and 1 almost no shift, but it gave the smaller shift of Si–H in silicon the wrong sign. All are lines of O, C, Si, Ge or As, so no metal's line was checked, and none was measured at a lone defect in a bulk crystal. They are of the same bond at a surface, at an interface or in a film, where its strain, screening and charge differ. Our shift was too large in 13 of the 14 where our defect was charged (mostly O–H), and too small in 15 of the 22 where it was neutral. On 6 shifts between two forms of a guest, mostly in heavily doped or implanted samples, r²SCAN's mean miss was 2.55 eV (89%), with every sign right. Most of that miss is from two shifts in SiO₂ between forms of opposite charge, which it made about 2.5 times too large.", "known_error": "In our tests in r²SCAN, a cell about twice as large moved 35 shifts at 16 charged defects by a mean 0.02 eV (1.5% of their mean size) and at most 0.08, and 12 shifts at 6 neutral ones by a mean 0.04 eV (6%) and at most 0.15, at a deep defect in silicon. A cutoff of 600 eV with harder PAW files for the light elements moved 20 shifts by a mean 0.01 eV (0.7%). Like atoms' core levels in the perfect cells differ by up to 0.04 eV, and mostly by under 0.01, so a shift of under 0.1 eV means little. Searching 61 defects again, with three times the random moves, found a lower state at 7 of their 183 stable charges (4%).", "notes": ["Be's own line isn't given, as this defect is the reference for Be's other forms in this crystal.", "With one k-point, atoms that should be alike beside a deep defect in silicon can differ in their places and shifts, and the most shifted of them is the one given. This host's narrow gap probably gives it the same error.", "This PAW file for As freezes the shallow 3d shell that holds the hole, which can put its shifts off, above all beside O or F. "], "lines": [{"line": "As 3d", "atom": "As3", "which": "the As whose bonds the defect changes most, or one of several such, which is on or near a site of its own, 2.3 Å from the nearest part of the defect", "neighbours_in_r²SCAN": "1 Be at 2.30 Å and 3 Ga at 2.45 Å", "Bader_charge_in_r²SCAN_e": -0.91, "against": "the line of As in the perfect crystal", "shift_eV": {"r²SCAN": -0.45, "HSE06": -0.46, "PBEsol": -0.41}, "agreement_between_methods": "The three methods agree on the sign. They span 0.05 eV, or 11% of their mean size.", "parts_in_r²SCAN_eV": {"initial_state": -0.49, "screening": 0.04}, "alignment_and_images_included_in_r²SCAN_eV": -0.19, "reference_sites_in_r²SCAN": [{"neighbours": "4 Ga at 2.45 Å", "Bader_charge_e": -0.67}]}, {"line": "Ga 2p", "atom": "Ga9", "which": "of the Ga at and around the defect, the one with the largest initial-state shift, which is on or near a site of its own, 3.9 Å from the nearest part of the defect", "neighbours_in_r²SCAN": "4 As at 2.45 to 2.47 Å", "Bader_charge_in_r²SCAN_e": 0.66, "against": "the line of Ga in the perfect crystal", "shift_eV": {"r²SCAN": -0.27, "HSE06": -0.27, "PBEsol": -0.25}, "agreement_between_methods": "The three methods agree on the sign. They span 0.02 eV, or 8% of their mean size.", "parts_in_r²SCAN_eV": {"initial_state": -0.27, "screening": 0.0}, "alignment_and_images_included_in_r²SCAN_eV": -0.19, "reference_sites_in_r²SCAN": [{"neighbours": "4 As at 2.45 Å", "Bader_charge_e": 0.67}]}], "structure_in_r²SCAN": {"shape": "One Be lies on a 4-fold site of Ga, with 4 As at 2.29 to 2.30 Å.", "largest_force_eV_per_Å": 0.02, "triplet_above_the_closed_shell_at_this_structure_and_k_point_eV": 1.53, "nearest_and_most_shifted_atoms": {"columns": "atom, x, y and z (Å from the defect's middle), Bader charge (e), and initial-state shift (eV; As 3d and Ga 2p) from its own site in the perfect crystal, or for one of the defect's own atoms from its reference. The initial-state shifts of Ga are rough here, with the d shell frozen, which has moved them by up to 0.6 eV, or more than their size", "rows": ["Be1 0.000 0.000 0.000 +1.54 –", "As2 -1.332 -1.322 1.321 -0.91 -0.49", "As3 1.322 1.333 1.324 -0.91 -0.49", "As4 1.321 -1.324 -1.333 -0.91 -0.49", "As5 -1.328 1.326 -1.326 -0.90 -0.49", "Ga6 2.788 0.031 2.789 +0.66 -0.25", "Ga7 -0.032 -2.790 2.788 +0.66 -0.25", "Ga8 2.788 -2.790 -0.033 +0.66 -0.25", "Ga9 2.788 2.795 0.023 +0.66 -0.25", "Ga10 2.788 -0.024 -2.796 +0.66 -0.25", "Ga11 0.021 2.796 2.789 +0.66 -0.25", "Ga12 -2.796 -2.789 0.023 +0.66 -0.25", "Ga13 -2.797 -0.024 2.789 +0.66 -0.25", "Ga14 0.022 -2.790 -2.797 +0.66 -0.25", "Ga15 -0.032 2.794 -2.795 +0.66 -0.25", "Ga16 -2.796 0.030 -2.795 +0.66 -0.25"]}, "primitive_cell_Å": ["2.8340 -2.8341 0.0000", "-2.8340 0.0000 -2.8340", "2.8340 2.8341 0.0000"], "supercell_matrix": [[3, 6, 3], [3, 0, 3], [3, 0, -3]], "nearest_image_Å": 17}, "run_times": ["r²SCAN relaxation in VASP, with core levels and a triplet's single point (216 atoms): 1,097 s on 16 vCPUs (AMD EPYC).", "r²SCAN relaxation of the perfect cell in VASP, with core levels (216 atoms): 655 s on 16 vCPUs (AMD EPYC).", "r²SCAN single point in VASP, and its Bader charges in critic2, 2 runs (216 atoms): 976 to 1,088 s each on 16 vCPUs (AMD EPYC, Intel Xeon).", "r²SCAN single points without a core hole and with each, in VASP, from a semilocal warm-up, 4 runs (216 atoms): 606 to 1,392 s each on 16 vCPUs (AMD EPYC).", "HSE06 single point without a core hole, in VASP, from a semilocal warm-up, 4 runs (216 atoms): 1,531 to 2,547 s each on 16 vCPUs (AMD EPYC).", "HSE06 single point with a core hole, in VASP, from a semilocal warm-up, 4 runs (216 atoms): 1,613 to 2,286 s each on 16 vCPUs (AMD EPYC, Intel Xeon).", "PBEsol single points without a core hole and with each, in VASP, from a semilocal warm-up, 4 runs (216 atoms): 382 to 630 s each on 16 vCPUs (AMD EPYC, Intel Xeon).", "PBEsol single point without a core hole, in VASP, from a semilocal warm-up (216 atoms): 140 s on 16 vCPUs (Intel Xeon)."]}